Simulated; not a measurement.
{"formula": "V2O5", "space_group": "Pmmn", "property": "point defect", "of": {"defect": "Si on V's site"}, "method": {"name": "HSE06 supercell at one k-point, with the atoms held where r²SCAN+rVV10 left them after a search in PBEsol, and corrected for its size", "program": "VASP 6.6.1, with our DFT code for the band gap and the permittivities, and pydefect 0.10.1 for the correction", "known_error": "Only two deep acceptors' levels were checked, which were 0.06 and 0.13 eV deeper than measured."}, "notes": ["Charges from +3 to −1 were calculated, in a supercell of 112 atoms whose images lie 11.0 Å apart. There, at one mean-value k-point, away from Γ, VASP relaxed 14 defect structures with PBEsol, and then, with r²SCAN+rVV10, the best at each charge that the defect held. A relaxation stops, often at its first step in the second functional, once it is predicted to gain under 4 meV more in the first or 8 meV in the second, and that gain is counted. One that runs out of steps may have up to 50 meV left. The size correction (after Kumagai and Oba) uses a static permittivity of 5 to 27 by axis.", "This Si has no valence electron left to give once the defect's charge is −1, so at +1 the further holes are on the host's atoms, some of which may have formed a new bond. Only the nearest neighbours are listed, so longer bonds may be left out.", "In such a compound of V, HSE06's gap may be too wide as well as too narrow, and the levels' depths err with it.", "The remaining notes are on the crystal's structure and ground state.", "A real form can lie above another if it is made at high pressure or temperature. DFT can also misrank two forms, as r²SCAN puts rutile above anatase, and hcp Co above bcc.", "In our tests on thirteen oxides of pentavalent V, the gap in r²SCAN was from 13% narrower than the measured one to 30% wider, and more often wider."], "caution": "Some of these results are doubtful; see the notes after them.", "values": {"host_band_gap_eV": 3.26, "stable_charges": [2, 1, 0, -1], "transition_levels": [{"charges": "+2/+1", "above_valence_band_eV": 1.26, "below_conduction_band_eV": 2.0}, {"charges": "+1/0", "above_valence_band_eV": 1.81, "below_conduction_band_eV": 1.45}, {"charges": "0/-1", "above_valence_band_eV": 2.09, "below_conduction_band_eV": 1.17}]}, "structure": {"origin_choice": 2, "cell": {"a": 3.535, "b": 11.564, "c": 4.222}, "sites": [["V", "4e", 0.25, 0.1018, 0.1118], ["O", "2a", 0.25, 0.25, 1.0064], ["O", "4e", 0.25, 0.1032, 0.4852], ["O", "4e", 0.25, 0.5687, 0.9962]], "relaxed_in": "r²SCAN+rVV10", "starting_structure": "a measured one from the Crystallography Open Database"}, "ground_state": {"method": "r²SCAN+rVV10", "program": "our DFT code", "energy_above_hull_meV_per_atom": 13, "magnetic_order": "none"}, "notes_on_the_results": {"notes": ["VASP then ran HSE06 on four of the defect's structures and on the perfect cell, with the atoms held. Those are the states that were stable in r²SCAN or might become so, and the hybrid hasn't tested any other charge. The valence-band top is the perfect cell's highest level, moved by r²SCAN's step from its k-point to the true top, and the gap of 3.3 eV is HSE06's by our DFT code.", "As the Fermi level rises through the gap, the defect's charge goes from +2 to +1, then 0, then −1. (+2/+1) lies 1.26 eV above the valence-band top and 2.00 eV below the conduction-band bottom. (+1/0) lies 1.81 eV above the valence-band top and 1.45 eV below the conduction-band bottom. (0/−1) lies 2.09 eV above the valence-band top and 1.17 eV below the conduction-band bottom.", "Counting from the valence-band top, the study from r²SCAN+rVV10's energies, in the same gap, has (+2/+1) at 1.18 eV; (+1/0) at 1.57 eV; (0/−1) at 1.94 eV.", "At a charge of −1, it has 5 O at 1.59 to 1.82 Å, where V had 4 O at 1.58 to 1.87 Å, and lies 0.3 Å off the site. At a charge of 0, with one unpaired electron and 79% of the atoms' spin on one O, it has 5 O at 1.67 to 1.77 Å, where V had 4 O at 1.58 to 1.87 Å. At a charge of +1, it has 6 O at 1.73 to 1.82 Å, where V had 4 O at 1.58 to 1.87 Å, and lies 0.7 Å off the site, and one O atom has moved 1.0 Å off its site. At a charge of +2, with one unpaired electron and 90% of the atoms' spin on two O, it has 6 O at 1.69 to 1.87 Å, where V had 4 O at 1.58 to 1.87 Å, and lies 0.9 Å off the site, and one O atom has moved 1.0 Å off its site.", "At a charge of +2, HSE06 leaves a force of 1.5 eV/Å, net of any in the perfect cell, on an atom, so that state might gain up to some tenths of an eV by relaxing.", "The remaining notes are on the crystal's structure and ground state.", "The crystal lies 13 meV per atom above another structure of this formula, one from our own calculations in space group P4/n."]}, "run_times": {"this_property": ["Our DFT code, r²SCAN single point, 2 runs (14 atoms): 7 s (48 k-points) and 10 s (224 k-points) on 4 vCPUs.", "Our DFT code, r²SCAN single point with band energies (14 atoms, 48 k-points, bands at 97 k-points): 6 s on 16 vCPUs (AMD EPYC).", "Our DFT code, r²SCAN single point with band energies, 3 runs (14 atoms): from 6 s (48 k-points, bands at 8 k-points) to 9 s (48 k-points, bands at 31 k-points) on 4 vCPUs (Intel Xeon), summing to 23 s.", "Our DFT code, HSE06 single point with band energies (14 atoms, 64 k-points, bands at 3 k-points): 33 s on 16 vCPUs (AMD EPYC).", "Our DFT code, r²SCAN DFPT Γ-point phonons, permittivity and Born charges with their ground state (14 atoms, 100 k-points, further k-points of its own for the field's response): 23 s on 16 vCPUs (AMD EPYC).", "pydefect, finite-size charge corrections, 18 runs: 2 to 4 s each on 4 vCPUs (AMD EPYC), summing to 58 s.", "Its runs, timed or not, include those on the perfect crystal, and the semilocal search for the defect's structures."]}}